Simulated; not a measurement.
{"formula": "Fr2CrH4F10", "space_group": "P2_1/c", "property": "Bader charges", "method": {"name": "r²SCAN+U (U = 1 eV on Cr), with Bader's analysis of the density", "program": "our DFT code", "known_error": "In our tests on over 100 crystals, our DFT code's and VASP's mean charges of an element differed by 0.01 e in the median, and by about 0.3 e at most, in perchlorates, where our DFT code's match a calculation with all the electrons."}, "notes": ["Sites are numbered by element in the order of the structure's list, and are given only where an element's atoms differ by 0.05 e or more.", "A Bader charge is not an oxidation state: in a salt it's usually smaller, and in an alloy it also counts how the atoms share the space.", "Our own script averages the atoms' charges, and gives any maximum of the density on a bond between two like atoms of a non-metal or metalloid to those atoms.", "The values leave out spin–orbit coupling.", "The remaining notes are on the crystal's structure and ground state.", "Nearly all the compounds of Fr from which the hull is built are copies of like elements' compounds, so a missing competing phase is likelier than usual.", "In our tests on five chlorides and bromides, the gap in r²SCAN with a U was up to 1.5 eV too narrow. We have tested no fluoride, whose gap may be several eV too narrow.", "r²SCAN+U can choose the wrong magnetic order, or give one to a crystal that really has none."], "caution": "The crystal's structure or ground state is in some doubt; see the notes after the results.", "values": {"mean_charges_e": {"Fr": 0.97, "Cr": 2.33, "H": 0.75, "F": -0.73}, "charges_of_unlike_sites_e": {"F1": -0.67, "F2": -0.72, "F3": -0.66, "F4": -0.79, "F5": -0.8}, "mean_basin_volumes_Å3": {"Fr": 39.4, "Cr": 6.3, "H": 1.0, "F": 16.6}}, "structure": {"cell": {"a": 7.762, "b": 6.888, "c": 10.738, "beta": 114.93}, "sites": [["Fr", "4e", 0.3663, 0.2269, 0.8398], ["Cr", "2a", 0, 0, 0], ["H", "4e", 0.1602, 0.6083, 0.9964], ["H", "4e", 0.2234, 0.7045, 0.7593], ["F", "4e", 0.0218, 0.73, 0.4243], ["F", "4e", 0.0408, 0.6263, 0.6649], ["F", "4e", 0.2518, 0.0352, 0.0625], ["F", "4e", 0.2549, 0.5114, 0.0413], ["F", "4e", 0.3493, 0.7519, 0.3222]], "relaxed_in": "r²SCAN+U (U = 1 eV on Cr)", "starting_structure": "a guess, made by putting other elements into another crystal's structure, with its cell estimated from like compounds, by learned potentials and a fit to DFT's volumes"}, "ground_state": {"method": "r²SCAN+U", "program": "our DFT code", "energy_above_hull_meV_per_atom": 0, "magnetic_order": "ferromagnetic", "kind_of_order_is_decided_in_this_method": false}, "notes_on_the_results": {"notes": ["The remaining notes are on the crystal's structure and ground state.", "The magnetic order is undecided, since the lowest states are too close to rank with confidence."]}, "run_times": {"this_property": ["Our DFT code, r²SCAN+U single point with Bader charges (34 atoms, 72 k-points, spin-polarised): 2.0 min on 16 vCPUs (Intel Xeon)."]}}